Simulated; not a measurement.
{"material": "amorphous Y₁O₀.₉₁N₀.₃₉ on GaN", "family": "amorphous insulators on GaN and silicon carbide", "design": {"channel": "GaN", "host": "Y", "guest": null, "share": 0.1, "nitrogen": 0.3}, "what": "one periodic stack of partly crystallised Y₁O₀.₉₁N₀.₃₉ and GaN(0001), with two interfaces", "formula": "Ga120Y46H18N140O48", "method": "Quenched from the melt with the learned potential PET-MAD, and partly relaxed in r²SCAN with the channel's inner planes held. The barriers use this stack's line-up, HSE06 edges for the channel, and dielectric-dependent PBE0 edges for the vibrating glass. The channel is two mirrored halves, whose backs are capped with hydrogen and face each other across a gap.", "check_against_measurements": {"summary": "Barriers for holes were compared with 18 photoemission values from three groups, mostly of simple oxides on GaN. A change of insulator within one group's values was 0.63 eV off, against 1.03 eV for predicting no change, but among the metal oxides alone it was hardly better than predicting no change. Barriers for electrons failed the same check (1.6 eV off, no better than no change), and oxynitrides, the interface's own dipole and the other properties are unchecked.", "properties": {"barrier for holes": {"bar": "missed, with an error in a change of 0.63 eV, where 0.5 was allowed and predicting no change gives 1.03", "least_change_taken_as_resolved": "0.65 eV"}}, "failed": {"barrier for electrons": "an error in a change of 1.63 eV, against a bar of 0.50 and 1.60 for predicting no change"}}, "known_limit": "Against 12 measured cases on GaN and SiC, ten of this method's conduction edges were within about 0.8 eV, as often high as low. MgO's was about 3 eV too low, and that of an oxide of Al and Ti 1.5 eV too high. So a change in the barrier for electrons between insulators was no better than predicting none.", "caveats": ["By our own rule, a cell is partly crystallised if its cations' strongest Bragg peak is over half a perfect crystal's. Glassy ones have 0.15 to 0.4 of it, and some lie between.", "The hybrid's gaps of these glasses can miss those of real films by about 2 eV either way. Silica's is 9.9 eV against a measured 8.9 (Afanas'ev and Stesmans, 2000), and MgO's barriers on GaN are 2.3 eV for holes and 0.1 for electrons, against a measured 1.2 and 2.8 (Supardan and colleagues, 2019)."], "quench_ps": 13.8, "partly_crystallised": true, "strongest_bragg_peak_of_the_cations": 0.607, "barriers_ev": {"electrons": 0.449, "holes": -0.162}, "r2scan_gap_at_one_k_point_ev": 1.503, "largest_force_left_ev_angstrom": 0.118, "structure_from_learned_potential": {"lattice_angstrom": [[9.567, 5.524, 0.0], [-9.567, 5.524, 0.0], [0.0, 0.0, 48.04]], "sites_fractional": [["Ga", 0.9941, 0.5047, 0.5854], ["Ga", 0.1778, 0.831, 0.5828], ["Ga", 0.99, 0.9827, 0.5862], ["Ga", 0.1661, 0.3341, 0.578], ["Ga", 0.331, 0.6585, 0.5874], ["Ga", 0.3257, 0.1633, 0.586], ["Ga", 0.5169, 0.5046, 0.5837], ["Ga", 0.6661, 0.837, 0.5761], ["Ga", 0.511, 0.0193, 0.5841], ["Ga", 0.671, 0.3372, 0.5861], ["Ga", 0.8469, 0.6987, 0.5851], ["Ga", 0.8462, 0.1695, 0.5869], ["N", 0.1688, 0.66, 0.5707], ["N", 0.3386, 0.0057, 0.5707], ["N", 0.1575, 0.1606, 0.5721], ["N", 0.3416, 0.4982, 0.5713], ["N", 0.4968, 0.8375, 0.5725], ["N", 0.4979, 0.3282, 0.5721], ["N", 0.6729, 0.6746, 0.5683], ["N", 0.836, 0.0012, 0.5698], ["N", 0.6829, 0.1772, 0.5711], ["N", 0.8312, 0.5135, 0.5724], ["N", 0.0182, 0.8395, 0.568], ["N", 0.0026, 0.3416, 0.5707], ["Ga", 0.1662, 0.6653, 0.5303], ["Ga", 0.3333, 0.0006, 0.5301], ["Ga", 0.1655, 0.1637, 0.5301], ["Ga", 0.336, 0.5016, 0.5298], ["Ga", 0.4971, 0.8338, 0.53], ["Ga", 0.4997, 0.3316, 0.5308], ["Ga", 0.6682, 0.6663, 0.5283], ["Ga", 0.8361, 0.0025, 0.5292], ["Ga", 0.6693, 0.1686, 0.5306], ["Ga", 0.8328, 0.5022, 0.5311], ["Ga", 0.0019, 0.8336, 0.529], ["Ga", 0.9984, 0.3345, 0.5297], ["N", 0.0, 0.5, 0.5167], ["N", 0.1667, 0.8333, 0.5167], ["N", 0.0, 0.0, 0.5167], ["N", 0.1667, 0.3333, 0.5167], ["N", 0.3333, 0.6667, 0.5167], ["N", 0.3333, 0.1667, 0.5167], ["N", 0.5, 0.5, 0.5167], ["N", 0.6667, 0.8333, 0.5167], ["N", 0.5, 0.0, 0.5167], ["N", 0.6667, 0.3333, 0.5167], ["N", 0.8333, 0.6667, 0.5167], ["N", 0.8333, 0.1667, 0.5167], ["Ga", 0.0, 0.5, 0.4759], ["Ga", 0.1667, 0.8333, 0.4759], ["Ga", 0.0, 0.0, 0.4759], ["Ga", 0.1667, 0.3333, 0.4759], ["Ga", 0.3333, 0.6667, 0.4759], ["Ga", 0.3333, 0.1667, 0.4759], ["Ga", 0.5, 0.5, 0.4759], ["Ga", 0.6667, 0.8333, 0.4759], ["Ga", 0.5, 0.0, 0.4759], ["Ga", 0.6667, 0.3333, 0.4759], ["Ga", 0.8333, 0.6667, 0.4759], ["Ga", 0.8333, 0.1667, 0.4759], ["N", 0.1667, 0.6667, 0.4626], ["N", 0.3333, 1.0, 0.4626], ["N", 0.1667, 0.1667, 0.4626], ["N", 0.3333, 0.5, 0.4626], ["N", 0.5, 0.8333, 0.4626], ["N", 0.5, 0.3333, 0.4626], ["N", 0.6667, 0.6667, 0.4626], ["N", 0.8333, 1.0, 0.4626], ["N", 0.6667, 0.1667, 0.4626], ["N", 0.8333, 0.5, 0.4626], ["N", 0.0, 0.8333, 0.4626], ["N", 1.0, 0.3333, 0.4626], ["Ga", 0.1667, 0.6667, 0.4219], ["Ga", 0.3333, 1.0, 0.4219], ["Ga", 0.1667, 0.1667, 0.4219], ["Ga", 0.3333, 0.5, 0.4219], ["Ga", 0.5, 0.8333, 0.4219], ["Ga", 0.5, 0.3333, 0.4219], ["Ga", 0.6667, 0.6667, 0.4219], ["Ga", 0.8333, 1.0, 0.4219], ["Ga", 0.6667, 0.1667, 0.4219], ["Ga", 0.8333, 0.5, 0.4219], ["Ga", 0.0, 0.8333, 0.4219], ["Ga", 1.0, 0.3333, 0.4219], ["N", 0.0, 0.5, 0.4085], ["N", 0.1667, 0.8333, 0.4085], ["N", 0.0, 0.0, 0.4085], ["N", 0.1667, 0.3333, 0.4085], ["N", 0.3333, 0.6667, 0.4085], ["N", 0.3333, 0.1667, 0.4085], ["N", 0.5, 0.5, 0.4085], ["N", 0.6667, 0.8333, 0.4085], ["N", 0.5, 0.0, 0.4085], ["N", 0.6667, 0.3333, 0.4085], ["N", 0.8333, 0.6667, 0.4085], ["N", 0.8333, 0.1667, 0.4085], ["Ga", 0.0, 0.5, 0.3678], ["Ga", 0.1667, 0.8333, 0.3678], ["Ga", 0.0, 0.0, 0.3678], ["Ga", 0.1667, 0.3333, 0.3678], ["Ga", 0.3333, 0.6667, 0.3678], ["Ga", 0.3333, 0.1667, 0.3678], ["Ga", 0.5, 0.5, 0.3678], ["Ga", 0.6667, 0.8333, 0.3678], ["Ga", 0.5, 0.0, 0.3678], ["Ga", 0.6667, 0.3333, 0.3678], ["Ga", 0.8333, 0.6667, 0.3678], ["Ga", 0.8333, 0.1667, 0.3678], ["N", 0.1667, 0.6667, 0.3545], ["N", 0.3333, 1.0, 0.3545], ["N", 0.1667, 0.1667, 0.3545], ["N", 0.3333, 0.5, 0.3545], ["N", 0.5, 0.8333, 0.3545], ["N", 0.5, 0.3333, 0.3545], ["N", 0.6667, 0.6667, 0.3545], ["N", 0.8333, 1.0, 0.3545], ["N", 0.6667, 0.1667, 0.3545], ["N", 0.8333, 0.5, 0.3545], ["N", 0.0, 0.8333, 0.3545], ["N", 1.0, 0.3333, 0.3545], ["H", 0.3333, 1.0, 0.3332], ["H", 0.1667, 0.1667, 0.3332], ["H", 0.3333, 0.5, 0.3332], ["H", 0.5, 0.8333, 0.3332], ["H", 0.6667, 0.6667, 0.3332], ["H", 0.6667, 0.1667, 0.3332], ["H", 0.8333, 0.5, 0.3332], ["H", 0.0, 0.8333, 0.3332], ["H", 1.0, 0.3333, 0.3332], ["Ga", 0.9923, 0.5075, 0.001], ["Ga", 0.1759, 0.8358, 0.0007], ["Ga", 0.9808, 0.972, 0.9989], ["Ga", 0.1654, 0.326, 0.9989], ["Ga", 0.3181, 0.649, 0.0016], ["Ga", 0.3279, 0.1666, 0.9993], ["Ga", 0.5056, 0.5033, 0.9994], ["Ga", 0.6529, 0.8338, 0.9977], ["Ga", 0.4993, 0.0033, 0.9985], ["Ga", 0.6656, 0.3333, 0.007], ["Ga", 0.8368, 0.687, 0.9989], ["Ga", 0.842, 0.168, 0.9955], ["N", 0.1623, 0.6655, 0.0147], ["N", 0.3372, 0.0062, 0.0133], ["N", 0.1533, 0.1529, 0.0119], ["N", 0.3337, 0.49, 0.0137], ["N", 0.4864, 0.829, 0.0124], ["N", 0.4968, 0.3321, 0.0133], ["N", 0.6646, 0.6733, 0.0129], ["N", 0.8255, 0.9956, 0.012], ["N", 0.6725, 0.1675, 0.0122], ["N", 0.8252, 0.5085, 0.0136], ["N", 0.0089, 0.8303, 0.0156], ["N", 0.0014, 0.3387, 0.0117], ["Ga", 0.1664, 0.6672, 0.0547], ["Ga", 0.3338, 0.0007, 0.0539], ["Ga", 0.1641, 0.1641, 0.0532], ["Ga", 0.3333, 0.4983, 0.0541], ["Ga", 0.4987, 0.8328, 0.0534], ["Ga", 0.4978, 0.3333, 0.0546], ["Ga", 0.6667, 0.6681, 0.0536], ["Ga", 0.8323, 0.9993, 0.0531], ["Ga", 0.6679, 0.1645, 0.054], ["Ga", 0.8341, 0.5032, 0.0548], ["Ga", 0.0015, 0.8335, 0.055], ["Ga", 0.0003, 0.3336, 0.053], ["N", 0.0, 0.5, 0.0674], ["N", 0.1667, 0.8333, 0.0674], ["N", 0.0, 0.0, 0.0674], ["N", 0.1667, 0.3333, 0.0674], ["N", 0.3333, 0.6667, 0.0674], ["N", 0.3333, 0.1667, 0.0674], ["N", 0.5, 0.5, 0.0674], ["N", 0.6667, 0.8333, 0.0674], ["N", 0.5, 0.0, 0.0674], ["N", 0.6667, 0.3333, 0.0674], ["N", 0.8333, 0.6667, 0.0674], ["N", 0.8333, 0.1667, 0.0674], ["Ga", 0.0, 0.5, 0.1081], ["Ga", 0.1667, 0.8333, 0.1081], ["Ga", 0.0, 0.0, 0.1081], ["Ga", 0.1667, 0.3333, 0.1081], ["Ga", 0.3333, 0.6667, 0.1081], ["Ga", 0.3333, 0.1667, 0.1081], ["Ga", 0.5, 0.5, 0.1081], ["Ga", 0.6667, 0.8333, 0.1081], ["Ga", 0.5, 0.0, 0.1081], ["Ga", 0.6667, 0.3333, 0.1081], ["Ga", 0.8333, 0.6667, 0.1081], ["Ga", 0.8333, 0.1667, 0.1081], ["N", 0.1667, 0.6667, 0.1214], ["N", 0.3333, 1.0, 0.1214], ["N", 0.1667, 0.1667, 0.1214], ["N", 0.3333, 0.5, 0.1214], ["N", 0.5, 0.8333, 0.1214], ["N", 0.5, 0.3333, 0.1214], ["N", 0.6667, 0.6667, 0.1214], ["N", 0.8333, 1.0, 0.1214], ["N", 0.6667, 0.1667, 0.1214], ["N", 0.8333, 0.5, 0.1214], ["N", 0.0, 0.8333, 0.1214], ["N", 1.0, 0.3333, 0.1214], ["Ga", 0.1667, 0.6667, 0.1622], ["Ga", 0.3333, 1.0, 0.1622], ["Ga", 0.1667, 0.1667, 0.1622], ["Ga", 0.3333, 0.5, 0.1622], ["Ga", 0.5, 0.8333, 0.1622], ["Ga", 0.5, 0.3333, 0.1622], ["Ga", 0.6667, 0.6667, 0.1622], ["Ga", 0.8333, 1.0, 0.1622], ["Ga", 0.6667, 0.1667, 0.1622], ["Ga", 0.8333, 0.5, 0.1622], ["Ga", 0.0, 0.8333, 0.1622], ["Ga", 1.0, 0.3333, 0.1622], ["N", 0.0, 0.5, 0.1755], ["N", 0.1667, 0.8333, 0.1755], ["N", 0.0, 0.0, 0.1755], ["N", 0.1667, 0.3333, 0.1755], ["N", 0.3333, 0.6667, 0.1755], ["N", 0.3333, 0.1667, 0.1755], ["N", 0.5, 0.5, 0.1755], ["N", 0.6667, 0.8333, 0.1755], ["N", 0.5, 0.0, 0.1755], ["N", 0.6667, 0.3333, 0.1755], ["N", 0.8333, 0.6667, 0.1755], ["N", 0.8333, 0.1667, 0.1755], ["Ga", 0.0, 0.5, 0.2162], ["Ga", 0.1667, 0.8333, 0.2162], ["Ga", 0.0, 0.0, 0.2162], ["Ga", 0.1667, 0.3333, 0.2162], ["Ga", 0.3333, 0.6667, 0.2162], ["Ga", 0.3333, 0.1667, 0.2162], ["Ga", 0.5, 0.5, 0.2162], ["Ga", 0.6667, 0.8333, 0.2162], ["Ga", 0.5, 0.0, 0.2162], ["Ga", 0.6667, 0.3333, 0.2162], ["Ga", 0.8333, 0.6667, 0.2162], ["Ga", 0.8333, 0.1667, 0.2162], ["N", 0.1667, 0.6667, 0.2296], ["N", 0.3333, 1.0, 0.2296], ["N", 0.1667, 0.1667, 0.2296], ["N", 0.3333, 0.5, 0.2296], ["N", 0.5, 0.8333, 0.2296], ["N", 0.5, 0.3333, 0.2296], ["N", 0.6667, 0.6667, 0.2296], ["N", 0.8333, 1.0, 0.2296], ["N", 0.6667, 0.1667, 0.2296], ["N", 0.8333, 0.5, 0.2296], ["N", 0.0, 0.8333, 0.2296], ["N", 1.0, 0.3333, 0.2296], ["H", 0.3333, 1.0, 0.2508], ["H", 0.1667, 0.1667, 0.2508], ["H", 0.3333, 0.5, 0.2508], ["H", 0.5, 0.8333, 0.2508], ["H", 0.6667, 0.6667, 0.2508], ["H", 0.6667, 0.1667, 0.2508], ["H", 0.8333, 0.5, 0.2508], ["H", 0.0, 0.8333, 0.2508], ["H", 1.0, 0.3333, 0.2508], ["O", 0.5056, 0.0271, 0.9603], ["N", 0.1118, 0.9377, 0.907], ["Y", 0.5484, 0.1387, 0.8715], ["Y", 0.1769, 0.2723, 0.666], ["O", 0.537, 0.1441, 0.8252], ["N", 0.0598, 0.4131, 0.6781], ["Y", 0.0067, 0.7211, 0.7683], ["Y", 0.8362, 0.2805, 0.6533], ["Y", 0.3339, 0.0291, 0.9354], ["Y", 0.478, 0.2239, 0.6508], ["Y", 0.048, 0.4067, 0.9442], ["O", 0.5379, 0.5165, 0.9612], ["Y", 0.2575, 0.5303, 0.7114], ["O", 0.7221, 0.6762, 0.6738], ["O", 0.3173, 0.3848, 0.8555], ["N", 0.8732, 0.1709, 0.9568], ["N", 0.8892, 0.8221, 0.9653], ["N", 0.5488, 0.4825, 0.812], ["O", 0.7579, 0.2287, 0.8973], ["Y", 0.3167, 0.3889, 0.8111], ["O", 0.6756, 0.3881, 0.8596], ["Y", 0.9956, 0.0749, 0.9347], ["O", 0.3824, 0.1076, 0.768], ["O", 0.6608, 0.0172, 0.8538], ["Y", 0.9212, 0.4836, 0.7108], ["Y", 0.9357, 0.1556, 0.7179], ["Y", 0.243, 0.1491, 0.7407], ["O", 0.2073, 0.8429, 0.9616], ["Y", 0.5989, 0.8813, 0.7014], ["N", 0.4118, 0.3932, 0.6685], ["O", 0.9973, 0.4038, 0.8567], ["N", 0.3335, 0.6392, 0.6258], ["O", 0.5951, 0.8253, 0.9593], ["Y", 0.9147, 0.8166, 0.7025], ["Y", 0.0943, 0.6008, 0.8269], ["Y", 0.1324, 0.9313, 0.6457], ["O", 0.814, 0.6356, 0.909], ["O", 0.4787, 0.9565, 0.7258], ["N", 0.78, 0.9315, 0.9063], ["Y", 0.4182, 0.8725, 0.6433], ["Y", 0.2194, 0.8154, 0.88], ["Y", 0.2581, 0.8472, 0.7093], ["N", 0.1089, 0.5926, 0.9099], ["O", 0.9578, 0.5234, 0.9637], ["O", 0.2853, 0.6844, 0.8551], ["O", 0.0618, 0.1612, 0.7618], ["Y", 0.6717, 0.7103, 0.8151], ["N", 0.1989, 0.7942, 0.7962], ["Y", 0.6532, 0.0379, 0.8084], ["Y", 0.535, 0.4753, 0.8712], ["O", 0.8199, 0.6365, 0.733], ["O", 0.6016, 0.5496, 0.6184], ["Y", 0.6866, 0.7504, 0.7531], ["O", 0.4996, 0.642, 0.7232], ["O", 0.1666, 0.3024, 0.9602], ["O", 0.1784, 0.2793, 0.7109], ["O", 0.2052, 0.8157, 0.6211], ["Y", 0.6755, 0.3734, 0.813], ["Y", 0.6858, 0.714, 0.9371], ["O", 0.3084, 0.0239, 0.858], ["Y", 0.317, 0.0276, 0.8104], ["N", 0.7918, 0.9096, 0.7229], ["N", 0.5723, 0.8119, 0.789], ["N", 0.9076, 0.8414, 0.6178], ["Y", 0.3238, 0.7136, 0.7751], ["Y", 0.902, 0.8271, 0.8795], ["Y", 0.5006, 0.6095, 0.6486], ["O", 0.116, 0.9154, 0.7305], ["O", 0.5975, 0.8434, 0.6553], ["O", 0.6713, 0.7087, 0.8596], ["O", 0.7792, 0.093, 0.6811], ["Y", 0.1402, 0.6035, 0.6504], ["Y", 0.7869, 0.5597, 0.6443], ["Y", 0.8286, 0.9683, 0.6473], ["O", 0.4168, 0.2696, 0.8993], ["O", 0.8806, 0.1545, 0.8089], ["O", 0.0273, 0.0269, 0.6722], ["Y", 0.5617, 0.8192, 0.8788], ["N", 0.4441, 0.9273, 0.9032], ["N", 0.8603, 0.2931, 0.7347], ["O", 0.0438, 0.7338, 0.6752], ["O", 0.3387, 0.1887, 0.9609], ["O", 0.2526, 0.579, 0.9659], ["N", 0.16, 0.6384, 0.7364], ["O", 0.87, 0.8104, 0.7883], ["O", 0.984, 0.0225, 0.852], ["Y", 0.5868, 0.4751, 0.7028], ["O", 0.6718, 0.3397, 0.6247], ["O", 0.2023, 0.5052, 0.7961], ["N", 0.0933, 0.2506, 0.9013], ["O", 0.3308, 0.7212, 0.6834], ["O", 0.6999, 0.2287, 0.7822], ["Y", 0.3601, 0.3722, 0.936], ["O", 0.4695, 0.2745, 0.7236], ["Y", 0.8839, 0.4815, 0.8846], ["Y", 0.0074, 0.7171, 0.9394], ["Y", 0.2061, 0.1458, 0.874], ["Y", 0.6801, 0.0538, 0.9325], ["O", 0.217, 0.1594, 0.812], ["Y", 0.8937, 0.1623, 0.871], ["Y", 0.3751, 0.736, 0.9371], ["O", 0.5215, 0.0617, 0.6215], ["O", 0.2849, 0.1461, 0.6246], ["O", 0.9109, 0.5148, 0.795], ["O", 0.9577, 0.4987, 0.624], ["O", 0.9987, 0.6844, 0.8586], ["N", 0.8992, 0.1623, 0.6236], ["Y", 0.9932, 0.0451, 0.802], ["Y", 0.5761, 0.1728, 0.7426], ["N", 0.7336, 0.4069, 0.6801], ["Y", 0.2128, 0.4895, 0.8813], ["Y", 0.9369, 0.3325, 0.7778], ["N", 0.4426, 0.6032, 0.9068], ["O", 0.3394, 0.9972, 0.6698]]}, "structure_after_r2scan": {"lattice_angstrom": [[9.567, 5.524, 0.0], [-9.567, 5.524, 0.0], [0.0, 0.0, 48.04]], "sites_fractional": [["Ga", 0.9938, 0.5038, 0.5854], ["Ga", 0.1772, 0.83, 0.5831], ["Ga", 0.9888, 0.9817, 0.5862], ["Ga", 0.1657, 0.3334, 0.579], ["Ga", 0.3298, 0.6568, 0.5878], ["Ga", 0.3251, 0.1621, 0.5861], ["Ga", 0.516, 0.5038, 0.584], ["Ga", 0.6662, 0.8358, 0.5768], ["Ga", 0.5106, 0.0182, 0.5845], ["Ga", 0.6702, 0.3368, 0.5864], ["Ga", 0.846, 0.6977, 0.5851], ["Ga", 0.8457, 0.1682, 0.5867], ["N", 0.1681, 0.6596, 0.5708], ["N", 0.3381, 0.0046, 0.5709], ["N", 0.1575, 0.1603, 0.5722], ["N", 0.3414, 0.4973, 0.5715], ["N", 0.497, 0.8368, 0.5726], ["N", 0.4976, 0.3276, 0.5722], ["N", 0.6721, 0.6732, 0.5685], ["N", 0.8357, 0.0001, 0.5695], ["N", 0.6814, 0.1767, 0.5712], ["N", 0.8307, 0.5125, 0.5725], ["N", 0.0179, 0.8385, 0.5681], ["N", 0.0025, 0.341, 0.5708], ["Ga", 0.1661, 0.6652, 0.5305], ["Ga", 0.3333, 0.0005, 0.5304], ["Ga", 0.1653, 0.1638, 0.5304], ["Ga", 0.3357, 0.5012, 0.5302], ["Ga", 0.4972, 0.8339, 0.5303], ["Ga", 0.4997, 0.3315, 0.531], ["Ga", 0.668, 0.6663, 0.5286], ["Ga", 0.8356, 0.002, 0.5293], ["Ga", 0.6692, 0.1687, 0.5308], ["Ga", 0.8326, 0.5022, 0.5313], ["Ga", 0.0021, 0.8335, 0.5292], ["Ga", 0.9987, 0.3347, 0.5299], ["N", 0.0, 0.5, 0.5167], ["N", 0.1667, 0.8333, 0.5167], ["N", 0.0, 0.0, 0.5167], ["N", 0.1667, 0.3333, 0.5167], ["N", 0.3333, 0.6667, 0.5167], ["N", 0.3333, 0.1667, 0.5167], ["N", 0.5, 0.5, 0.5167], ["N", 0.6667, 0.8333, 0.5167], ["N", 0.5, 0.0, 0.5167], ["N", 0.6667, 0.3333, 0.5167], ["N", 0.8333, 0.6667, 0.5167], ["N", 0.8333, 0.1667, 0.5167], ["Ga", 0.0, 0.5, 0.4759], ["Ga", 0.1667, 0.8333, 0.4759], ["Ga", 0.0, 0.0, 0.4759], ["Ga", 0.1667, 0.3333, 0.4759], ["Ga", 0.3333, 0.6667, 0.4759], ["Ga", 0.3333, 0.1667, 0.4759], ["Ga", 0.5, 0.5, 0.4759], ["Ga", 0.6667, 0.8333, 0.4759], ["Ga", 0.5, 0.0, 0.4759], ["Ga", 0.6667, 0.3333, 0.4759], ["Ga", 0.8333, 0.6667, 0.4759], ["Ga", 0.8333, 0.1667, 0.4759], ["N", 0.1667, 0.6667, 0.4626], ["N", 0.3333, 1.0, 0.4626], ["N", 0.1667, 0.1667, 0.4626], ["N", 0.3333, 0.5, 0.4626], ["N", 0.5, 0.8333, 0.4626], ["N", 0.5, 0.3333, 0.4626], ["N", 0.6667, 0.6667, 0.4626], ["N", 0.8333, 1.0, 0.4626], ["N", 0.6667, 0.1667, 0.4626], ["N", 0.8333, 0.5, 0.4626], ["N", 0.0, 0.8333, 0.4626], ["N", 1.0, 0.3333, 0.4626], ["Ga", 0.1667, 0.6667, 0.4219], ["Ga", 0.3333, 1.0, 0.4219], ["Ga", 0.1667, 0.1667, 0.4219], ["Ga", 0.3333, 0.5, 0.4219], ["Ga", 0.5, 0.8333, 0.4219], ["Ga", 0.5, 0.3333, 0.4219], ["Ga", 0.6667, 0.6667, 0.4219], ["Ga", 0.8333, 1.0, 0.4219], ["Ga", 0.6667, 0.1667, 0.4219], ["Ga", 0.8333, 0.5, 0.4219], ["Ga", 0.0, 0.8333, 0.4219], ["Ga", 1.0, 0.3333, 0.4219], ["N", 0.0, 0.5, 0.4085], ["N", 0.1667, 0.8333, 0.4085], ["N", 0.0, 0.0, 0.4085], ["N", 0.1667, 0.3333, 0.4085], ["N", 0.3333, 0.6667, 0.4085], ["N", 0.3333, 0.1667, 0.4085], ["N", 0.5, 0.5, 0.4085], ["N", 0.6667, 0.8333, 0.4085], ["N", 0.5, 0.0, 0.4085], ["N", 0.6667, 0.3333, 0.4085], ["N", 0.8333, 0.6667, 0.4085], ["N", 0.8333, 0.1667, 0.4085], ["Ga", 0.0, 0.5, 0.3678], ["Ga", 0.1667, 0.8333, 0.3678], ["Ga", 0.0, 0.0, 0.3678], ["Ga", 0.1667, 0.3333, 0.3678], ["Ga", 0.3333, 0.6667, 0.3678], ["Ga", 0.3333, 0.1667, 0.3678], ["Ga", 0.5, 0.5, 0.3678], ["Ga", 0.6667, 0.8333, 0.3678], ["Ga", 0.5, 0.0, 0.3678], ["Ga", 0.6667, 0.3333, 0.3678], ["Ga", 0.8333, 0.6667, 0.3678], ["Ga", 0.8333, 0.1667, 0.3678], ["N", 0.1667, 0.6667, 0.3545], ["N", 0.3333, 1.0, 0.3545], ["N", 0.1667, 0.1667, 0.3545], ["N", 0.3333, 0.5, 0.3545], ["N", 0.5, 0.8333, 0.3545], ["N", 0.5, 0.3333, 0.3545], ["N", 0.6667, 0.6667, 0.3545], ["N", 0.8333, 1.0, 0.3545], ["N", 0.6667, 0.1667, 0.3545], ["N", 0.8333, 0.5, 0.3545], ["N", 0.0, 0.8333, 0.3545], ["N", 1.0, 0.3333, 0.3545], ["H", 0.3333, 1.0, 0.3332], ["H", 0.1667, 0.1667, 0.3332], ["H", 0.3333, 0.5, 0.3332], ["H", 0.5, 0.8333, 0.3332], ["H", 0.6667, 0.6667, 0.3332], ["H", 0.6667, 0.1667, 0.3332], ["H", 0.8333, 0.5, 0.3332], ["H", 0.0, 0.8333, 0.3332], ["H", 1.0, 0.3333, 0.3332], ["Ga", 0.992, 0.505, 0.0007], ["Ga", 0.1735, 0.8339, 0.0009], ["Ga", 0.9789, 0.9706, 0.9989], ["Ga", 0.1654, 0.3255, 0.9989], ["Ga", 0.3174, 0.649, 0.0012], ["Ga", 0.3262, 0.1635, 0.9992], ["Ga", 0.5035, 0.5004, 0.9995], ["Ga", 0.6506, 0.8306, 0.9975], ["Ga", 0.4981, 0.0026, 0.9988], ["Ga", 0.6654, 0.3324, 0.0063], ["Ga", 0.8359, 0.6851, 0.999], ["Ga", 0.8404, 0.1642, 0.9956], ["N", 0.1608, 0.6639, 0.0147], ["N", 0.3354, 0.004, 0.0135], ["N", 0.1529, 0.1518, 0.012], ["N", 0.3333, 0.4899, 0.0138], ["N", 0.4856, 0.8281, 0.0125], ["N", 0.4958, 0.3297, 0.0132], ["N", 0.6629, 0.6707, 0.0129], ["N", 0.8234, 0.9919, 0.0122], ["N", 0.6719, 0.1668, 0.0124], ["N", 0.8251, 0.5072, 0.0136], ["N", 0.0075, 0.8294, 0.0158], ["N", 0.0006, 0.3366, 0.0117], ["Ga", 0.1661, 0.6669, 0.0545], ["Ga", 0.3336, 0.0005, 0.0538], ["Ga", 0.1638, 0.1638, 0.053], ["Ga", 0.3332, 0.4982, 0.054], ["Ga", 0.4983, 0.8326, 0.0533], ["Ga", 0.4977, 0.333, 0.0544], ["Ga", 0.6664, 0.6679, 0.0535], ["Ga", 0.8318, 0.9988, 0.053], ["Ga", 0.668, 0.1647, 0.0538], ["Ga", 0.8339, 0.5032, 0.0545], ["Ga", 0.0015, 0.8335, 0.055], ["Ga", 0.0001, 0.3333, 0.0528], ["N", 0.0, 0.5, 0.0674], ["N", 0.1667, 0.8333, 0.0674], ["N", 0.0, 0.0, 0.0674], ["N", 0.1667, 0.3333, 0.0674], ["N", 0.3333, 0.6667, 0.0674], ["N", 0.3333, 0.1667, 0.0674], ["N", 0.5, 0.5, 0.0674], ["N", 0.6667, 0.8333, 0.0674], ["N", 0.5, 0.0, 0.0674], ["N", 0.6667, 0.3333, 0.0674], ["N", 0.8333, 0.6667, 0.0674], ["N", 0.8333, 0.1667, 0.0674], ["Ga", 0.0, 0.5, 0.1081], ["Ga", 0.1667, 0.8333, 0.1081], ["Ga", 0.0, 0.0, 0.1081], ["Ga", 0.1667, 0.3333, 0.1081], ["Ga", 0.3333, 0.6667, 0.1081], ["Ga", 0.3333, 0.1667, 0.1081], ["Ga", 0.5, 0.5, 0.1081], ["Ga", 0.6667, 0.8333, 0.1081], ["Ga", 0.5, 0.0, 0.1081], ["Ga", 0.6667, 0.3333, 0.1081], ["Ga", 0.8333, 0.6667, 0.1081], ["Ga", 0.8333, 0.1667, 0.1081], ["N", 0.1667, 0.6667, 0.1214], ["N", 0.3333, 1.0, 0.1214], ["N", 0.1667, 0.1667, 0.1214], ["N", 0.3333, 0.5, 0.1214], ["N", 0.5, 0.8333, 0.1214], ["N", 0.5, 0.3333, 0.1214], ["N", 0.6667, 0.6667, 0.1214], ["N", 0.8333, 1.0, 0.1214], ["N", 0.6667, 0.1667, 0.1214], ["N", 0.8333, 0.5, 0.1214], ["N", 0.0, 0.8333, 0.1214], ["N", 1.0, 0.3333, 0.1214], ["Ga", 0.1667, 0.6667, 0.1622], ["Ga", 0.3333, 1.0, 0.1622], ["Ga", 0.1667, 0.1667, 0.1622], ["Ga", 0.3333, 0.5, 0.1622], ["Ga", 0.5, 0.8333, 0.1622], ["Ga", 0.5, 0.3333, 0.1622], ["Ga", 0.6667, 0.6667, 0.1622], ["Ga", 0.8333, 1.0, 0.1622], ["Ga", 0.6667, 0.1667, 0.1622], ["Ga", 0.8333, 0.5, 0.1622], ["Ga", 0.0, 0.8333, 0.1622], ["Ga", 1.0, 0.3333, 0.1622], ["N", 0.0, 0.5, 0.1755], ["N", 0.1667, 0.8333, 0.1755], ["N", 0.0, 0.0, 0.1755], ["N", 0.1667, 0.3333, 0.1755], ["N", 0.3333, 0.6667, 0.1755], ["N", 0.3333, 0.1667, 0.1755], ["N", 0.5, 0.5, 0.1755], ["N", 0.6667, 0.8333, 0.1755], ["N", 0.5, 0.0, 0.1755], ["N", 0.6667, 0.3333, 0.1755], ["N", 0.8333, 0.6667, 0.1755], ["N", 0.8333, 0.1667, 0.1755], ["Ga", 0.0, 0.5, 0.2162], ["Ga", 0.1667, 0.8333, 0.2162], ["Ga", 0.0, 0.0, 0.2162], ["Ga", 0.1667, 0.3333, 0.2162], ["Ga", 0.3333, 0.6667, 0.2162], ["Ga", 0.3333, 0.1667, 0.2162], ["Ga", 0.5, 0.5, 0.2162], ["Ga", 0.6667, 0.8333, 0.2162], ["Ga", 0.5, 0.0, 0.2162], ["Ga", 0.6667, 0.3333, 0.2162], ["Ga", 0.8333, 0.6667, 0.2162], ["Ga", 0.8333, 0.1667, 0.2162], ["N", 0.1667, 0.6667, 0.2296], ["N", 0.3333, 1.0, 0.2296], ["N", 0.1667, 0.1667, 0.2296], ["N", 0.3333, 0.5, 0.2296], ["N", 0.5, 0.8333, 0.2296], ["N", 0.5, 0.3333, 0.2296], ["N", 0.6667, 0.6667, 0.2296], ["N", 0.8333, 1.0, 0.2296], ["N", 0.6667, 0.1667, 0.2296], ["N", 0.8333, 0.5, 0.2296], ["N", 0.0, 0.8333, 0.2296], ["N", 1.0, 0.3333, 0.2296], ["H", 0.3333, 1.0, 0.2508], ["H", 0.1667, 0.1667, 0.2508], ["H", 0.3333, 0.5, 0.2508], ["H", 0.5, 0.8333, 0.2508], ["H", 0.6667, 0.6667, 0.2508], ["H", 0.6667, 0.1667, 0.2508], ["H", 0.8333, 0.5, 0.2508], ["H", 0.0, 0.8333, 0.2508], ["H", 1.0, 0.3333, 0.2508], ["O", 0.5067, 0.034, 0.9611], ["N", 0.1, 0.9196, 0.9074], ["Y", 0.5405, 0.1231, 0.8719], ["Y", 0.1746, 0.2688, 0.6676], ["O", 0.5316, 0.1282, 0.8258], ["N", 0.0524, 0.4077, 0.6787], ["Y", 0.9909, 0.7065, 0.7701], ["Y", 0.8305, 0.2803, 0.6514], ["Y", 0.3301, 0.0192, 0.9353], ["Y", 0.4752, 0.2238, 0.6512], ["Y", 0.0422, 0.3948, 0.9443], ["O", 0.5313, 0.5072, 0.9613], ["Y", 0.2533, 0.5278, 0.712], ["O", 0.7187, 0.6762, 0.6741], ["O", 0.303, 0.3712, 0.8545], ["N", 0.8687, 0.1584, 0.9572], ["N", 0.8854, 0.8159, 0.9657], ["N", 0.5294, 0.4613, 0.8105], ["O", 0.7493, 0.217, 0.8984], ["Y", 0.2909, 0.3547, 0.8088], ["O", 0.6644, 0.375, 0.8598], ["Y", 0.9882, 0.0598, 0.9336], ["O", 0.381, 0.0991, 0.7696], ["O", 0.6582, 0.0056, 0.8541], ["Y", 0.9196, 0.4804, 0.7107], ["Y", 0.9217, 0.1595, 0.7137], ["Y", 0.2513, 0.1522, 0.742], ["O", 0.2005, 0.8395, 0.9622], ["Y", 0.5917, 0.8744, 0.7015], ["N", 0.4068, 0.3888, 0.6697], ["O", 0.9818, 0.3881, 0.8577], ["N", 0.329, 0.6349, 0.6263], ["O", 0.5899, 0.8162, 0.9595], ["Y", 0.9151, 0.8201, 0.7034], ["Y", 0.0773, 0.5858, 0.8283], ["Y", 0.1302, 0.9301, 0.6463], ["O", 0.8085, 0.6225, 0.9103], ["O", 0.4789, 0.9604, 0.724], ["N", 0.7728, 0.9181, 0.9069], ["Y", 0.4132, 0.8692, 0.644], ["Y", 0.2133, 0.799, 0.8807], ["Y", 0.2552, 0.8458, 0.7105], ["N", 0.1153, 0.5858, 0.911], ["O", 0.9516, 0.5121, 0.9635], ["O", 0.2658, 0.6657, 0.8546], ["O", 0.1395, 0.1952, 0.7743], ["Y", 0.6535, 0.6885, 0.8149], ["N", 0.1827, 0.7791, 0.7971], ["Y", 0.6502, 0.0259, 0.8085], ["Y", 0.516, 0.4589, 0.871], ["O", 0.814, 0.6381, 0.733], ["O", 0.5977, 0.5475, 0.619], ["Y", 0.6827, 0.7533, 0.7535], ["O", 0.4985, 0.6446, 0.7225], ["O", 0.1667, 0.3001, 0.9605], ["O", 0.1658, 0.2717, 0.7128], ["O", 0.2009, 0.8136, 0.6214], ["Y", 0.6588, 0.3558, 0.8133], ["Y", 0.6814, 0.7036, 0.9374], ["O", 0.3075, 0.0051, 0.8597], ["Y", 0.3121, 0.0116, 0.812], ["N", 0.7915, 0.9173, 0.7236], ["N", 0.5596, 0.7982, 0.7895], ["N", 0.9023, 0.8399, 0.6174], ["Y", 0.3062, 0.6947, 0.7774], ["Y", 0.8954, 0.8082, 0.8794], ["Y", 0.497, 0.6051, 0.6495], ["O", 0.1147, 0.9184, 0.7297], ["O", 0.5926, 0.8395, 0.6552], ["O", 0.661, 0.6914, 0.8592], ["O", 0.7709, 0.0929, 0.6794], ["Y", 0.136, 0.6007, 0.6509], ["Y", 0.7868, 0.5627, 0.6452], ["Y", 0.8234, 0.9654, 0.6472], ["O", 0.4062, 0.2541, 0.8989], ["O", 0.8779, 0.1383, 0.8062], ["O", 0.0217, 0.0256, 0.6717], ["Y", 0.5668, 0.812, 0.8794], ["N", 0.4404, 0.9116, 0.9042], ["N", 0.8574, 0.2923, 0.7353], ["O", 0.0358, 0.7297, 0.6749], ["O", 0.3313, 0.1777, 0.9608], ["O", 0.2458, 0.5736, 0.9665], ["N", 0.1555, 0.633, 0.7366], ["O", 0.8588, 0.7996, 0.789], ["O", 0.9657, 0.0034, 0.8526], ["Y", 0.5905, 0.4769, 0.7039], ["O", 0.6708, 0.3386, 0.625], ["O", 0.1783, 0.487, 0.7971], ["N", 0.083, 0.236, 0.9012], ["O", 0.3241, 0.7187, 0.6837], ["O", 0.695, 0.2172, 0.7831], ["Y", 0.3549, 0.3601, 0.9354], ["O", 0.4768, 0.2829, 0.7267], ["Y", 0.8654, 0.4627, 0.8854], ["Y", 0.0044, 0.7097, 0.9391], ["Y", 0.2, 0.1308, 0.872], ["Y", 0.6709, 0.0404, 0.9337], ["O", 0.2098, 0.1312, 0.8229], ["Y", 0.8843, 0.1483, 0.8724], ["Y", 0.3606, 0.7107, 0.9343], ["O", 0.5203, 0.058, 0.622], ["O", 0.2839, 0.1433, 0.6246], ["O", 0.8948, 0.5034, 0.7956], ["O", 0.9565, 0.4962, 0.6238], ["O", 0.9855, 0.6693, 0.8603], ["N", 0.8954, 0.159, 0.6233], ["Y", 0.9942, 0.0311, 0.8057], ["Y", 0.5758, 0.1699, 0.7438], ["N", 0.7312, 0.4083, 0.6804], ["Y", 0.2004, 0.4713, 0.8802], ["Y", 0.9301, 0.3272, 0.7791], ["N", 0.4356, 0.5833, 0.9061], ["O", 0.3332, 0.9957, 0.67]]}, "definitions": "The barrier for holes is the channel's valence edge less the insulator's, and that for electrons is the insulator's conduction edge less the channel's. By our own rule, the glass's valence edge passes over one filled level for every 20 anions, which in oxides usually puts it 0.2 to 0.7 eV under the highest, and with nitrogen can put it further. Its conduction edge passes over up to as many empty levels that are spread over fewer than ten atoms.", "run_times": ["r²SCAN and HSE06 on the channel's crystal (4 atoms): 11 s on 16 vCPUs (Intel Xeon).", "melt, quench and vibrations of the glass with PET-MAD, 6 runs (99 atoms): 997 to 1,136 s each on 4 vCPUs (Intel Xeon).", "r²SCAN relaxation of the glass in the DFT code, 6 runs (99 atoms): 90 to 743 s each on 16 vCPUs (AMD EPYC).", "levels of the glass in the DFT code, once with HSE06 and twice with dielectric-dependent PBE0, 6 runs (99 atoms): 201 to 365 s each on 16 vCPUs (AMD EPYC).", "melt and quench of the insulator on the channel with PET-MAD, 10 runs (282 atoms): 809 to 3,004 s each on 16 vCPUs (AMD EPYC, Intel Xeon).", "r²SCAN relaxation of the stack in the DFT code, 10 runs (372 atoms): 436 to 1,652 s each on 16 vCPUs (AMD EPYC, Intel Xeon)."]}